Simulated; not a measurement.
{"formula": "Pt7Sn3", "space_group": "C2/m", "property": "Mössbauer parameters", "of": {"nucleus": "119Sn"}, "method": {"name": "r²SCAN", "program": "dft", "known_error": "In our tests its isomer shifts missed 27 measured ones by 0.12 mm/s on average, and its splittings were typically a quarter off, and too large for tin(II)."}, "notes": ["The parameters are for atoms at rest. Velocities are for the γ ray of 23.87 keV. The splitting has the sign of eQVzz, for the excited level's tabulated quadrupole moment Q of −132 mb (Stone, IAEA, INDC(NDS)-0833, 2021). A site's number counts its element's sites in the structure's order.", "The isomer shift is against CaSnO₃ or SnO₂, from the density at the nucleus by a straight line that is fitted to the measured shifts of 27 sites. How well it ranks similar crystals hasn't been tested.", "Spin–orbit coupling is left out, which can move the gradients at and beside Pt and Sn. In our tests it moved some heavy elements' by next to nothing, and Bi's in Bi₂Se₃ by over half."], "values": {"sites": {"Sn1": {"isomer_shift_mm_per_s": 1.48, "quadrupole_splitting_mm_per_s": -0.62, "Vzz_1e21_V_per_m2": 7.44, "asymmetry": 0.21, "Vzz_axis": "at 88° to its shortest bond (to Pt)"}, "Sn2": {"isomer_shift_mm_per_s": 1.51, "quadrupole_splitting_mm_per_s": -0.7, "Vzz_1e21_V_per_m2": 8.45, "asymmetry": 0.11, "Vzz_axis": "at 49° to its shortest bond (to Pt)"}}, "mean_isomer_shift_mm_per_s": 1.5}, "structure": {"cell": {"a": 15.632, "b": 3.942, "c": 5.58, "beta": 99.9}, "sites": [["Pt", "2a", 0, 0, 0], ["Pt", "4i", 0.2077, 0, 0.6487], ["Pt", "4i", 0.4055, 0, 0.207], ["Pt", "4i", 0.4037, 0, 0.7017], ["Sn", "2c", 0, 0, 0.5], ["Sn", "4i", 0.1879, 0, 0.1281]], "relaxed_in": "r²SCAN", "starting_structure": "a calculated one from the Alexandria database"}, "ground_state": {"method": "r²SCAN", "program": "dft", "energy_above_hull_meV_per_atom": 78, "magnetic_order": "none"}, "notes_on_the_results": {"notes": ["By Löwdin's projections, Sn1's valence shell holds 1.44 s and 2.58 p electrons, of which the p orbital along the axis of Vzz holds 0.84 electrons, and the two across it 0.87 each on average; Sn2's valence shell holds 1.42 s and 2.63 p electrons, of which the p orbital along the axis of Vzz holds 0.80 electrons, and the two across it 0.91 each on average. These counts move charge from anions to cations, so they compare only between sites with like neighbours, and to about 0.03 electron. In our tests an imbalance of under 0.2 electron followed the gradient poorly. In a few test crystals an s electron was worth about +3.6 mm/s of shift, and a p electron −0.4."]}, "run_times": {"this_property": ["r²SCAN single point with electric field gradients, 2 runs (10 atoms): 33 s (2,880 k-points) and 37 s (1,152 k-points) on 16 vCPUs.", "r²SCAN single point (10 atoms, 675 k-points): 29 s on 16 vCPUs (Intel Xeon).", "Together these used 26 vCPU-minutes."]}}